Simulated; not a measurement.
{"formula": "CsMnThS3", "space_group": "Cmcm", "property": "Bader charges", "method": {"name": "r²SCAN+rVV10, with Bader's analysis of the density", "program": "our DFT code", "known_error": "In our tests on over 100 crystals, our DFT code's and VASP's mean charges of an element differed by 0.01 e in the median, and by about 0.3 e at most, in perchlorates, where our DFT code's match a calculation with all the electrons."}, "notes": ["Sites are numbered by element in the order of the structure's list, and are given only where an element's atoms differ by 0.05 e or more.", "A Bader charge is not an oxidation state: in a salt it's usually smaller, and in an alloy it also counts how the atoms share the space.", "Our own script averages the atoms' charges, and gives any maximum of the density on a bond between two like atoms of a non-metal or metalloid to those atoms.", "Electrons between the atoms, as in an electride, count as an atom's unless the density has a maximum there.", "The values leave out spin–orbit coupling.", "The remaining notes are on the crystal's structure and ground state.", "Without a U, r²SCAN+rVV10 can turn an insulating sulfide or selenide with moments into a metal, as r²SCAN did GaV₄S₈ in our tests, though most such metals had no gap in HSE06 either.", "r²SCAN+rVV10 can give a metal moments that are too large, or that the real one lacks, and can choose the wrong order."], "caution": "The crystal's structure or ground state is in some doubt; see the notes after the results.", "values": {"mean_charges_e": {"Cs": 0.82, "Mn": 0.93, "Th": 2.19, "S": -1.31}, "charges_of_unlike_sites_e": {"S1": -1.36, "S2": -1.29}, "mean_basin_volumes_Å3": {"Cs": 37.1, "Mn": 13.8, "Th": 21.4, "S": 32.0}}, "structure": {"cell": {"a": 4.144, "b": 15.117, "c": 10.743}, "sites": [["Cs", "4c", 0, 0.2636, 0.25], ["Mn", "4c", 0, 0.5353, 0.25], ["Th", "4a", 0, 0, 0], ["S", "4c", 0, 0.9504, 0.25], ["S", "8f", 0, 0.3813, 0.562]], "relaxed_in": "r²SCAN+rVV10", "starting_structure": "a calculated one from the Open Quantum Materials Database"}, "ground_state": {"method": "r²SCAN+rVV10", "program": "our DFT code", "energy_above_hull_meV_per_atom": 48, "magnetic_order": "ferromagnetic", "kind_of_order_is_decided_in_this_method": false}, "notes_on_the_results": {"notes": ["The remaining notes are on the crystal's structure and ground state.", "The magnetic order is undecided, since the lowest states are too close to rank with confidence."]}, "run_times": {"this_property": ["Our DFT code, r²SCAN+rVV10 single point with Bader charges (12 atoms, 288 k-points, spin-polarised): 43 s on 16 vCPUs (Intel Xeon)."]}}